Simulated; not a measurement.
{"formula": "Fe2NbBr8", "space_group": "C2/m", "property": "relaxed structure and formation energy", "method": {"name": "r²SCAN+U+rVV10 (U = 2.5 eV on Fe)", "program": "dft", "known_error": "On oxides and halides with a U in our tests, it missed measured formation enthalpies by 0.03 eV per atom and volumes by 2% on average. Its competing phases and elements may have used any of our builds. Put on one zero, their energies agreed within 0.13 meV per atom in nine of ten, but about one magnetic run in fifty ended in another state."}, "notes": ["A learned potential took the relaxation's first steps, and DFT finished it. No distortion of lower symmetry was looked for, except any that an order of spins or orbitals brings, so the crystal may be unstable against one.", "The hull is built from a list of measured and predicted phases of these elements, in the same method. Most of those were relaxed by a learned potential and then loosely by DFT, which in a few left the potential's cell as it was.", "The energies of the metals with a U, and of O₂, F₂ and Cl₂, each have a shift that is fitted to measured formation enthalpies.", "A label such as Br1 counts that element's sites, in the structure's order.", "Our list of phases has no other structure of this formula, so none was compared.", "Its gap is called direct or indirect in the zone of the magnetic cell, which is twice as large as the crystal's primitive cell and folds its bands.", "r²SCAN+U+rVV10 can choose the wrong magnetic order, or give one to a crystal that really has none."], "caution": "Some of these results are doubtful; see the notes after them.", "values": {"formation_energy_eV_per_atom": -0.812, "energy_above_hull_meV_per_atom": 126, "band_gap_eV": 0.59, "gap_is_direct": false, "least_direct_gap_eV": 0.61, "density_g_per_cm3": 4.29, "volume_Å3_per_atom": 29.67, "magnetic_order": "antiferromagnetic", "kind_of_order_is_decided_in_this_method": true, "net_moment_μB_per_formula_unit": 0.0, "dimensions_of_bonding": 1, "is_polar": false, "nearest_neighbours_Å": {"Fe–Br": 2.33, "Nb–Br": 2.59}, "neighbours": {"Fe": "4 Br (1 at 2.33, 1 at 2.48 and 2 at 2.49 Å) [FeBr₄ tetrahedron, angles 99 to 114°]", "Nb": "6 Br (4 at 2.59 and 2 at 2.60 Å) [NbBr₆ octahedron, angles 86 to 94°]", "Br1": "1 Fe at 2.48 Å and 1 Nb at 2.60 Å (Fe–Br–Nb 123°)", "Br2": "1 Fe at 2.33 Å", "Br3": "1 Fe at 2.49 Å and 1 Nb at 2.59 Å (Fe–Br–Nb 82°)"}, "shortest_distances_of_other_pairs_Å": {"Fe–Nb": 3.33}, "lowest_mixture_of_other_formulas": [{"formula": "FeBr2", "space_group": "P-3m1", "share_of_atoms": 0.545, "formation_energy_eV_per_atom": -0.838, "structure_is_from": "the Materials Project"}, {"formula": "NbBr4", "space_group": "C2/m", "share_of_atoms": 0.455, "formation_energy_eV_per_atom": -1.057, "structure_is_from": "the Materials Project"}], "energy_above_that_mixture_meV_per_atom": 126}, "structure": {"cell": {"a": 13.562, "b": 7.702, "c": 6.248, "beta": 89.96}, "sites": [["Fe", "4i", 0.1691, 0, 0.3858], ["Nb", "2a", 0, 0, 0], ["Br", "4i", 0.1639, 0, 0.7833], ["Br", "4i", 0.334, 0, 0.2837], ["Br", "8j", 0.0712, 0.2456, 0.2379]], "relaxed_in": "r²SCAN+U+rVV10 (U = 2.5 eV on Fe)", "before_relaxation": {"source": "a calculated one from the Alexandria database", "space_group": "C2/m", "cell": {"a": 13.101, "b": 9.498, "c": 6.252, "beta": 90.11}, "sites": [["Fe", "4i", 0.1669, 0, 0.3625], ["Nb", "2a", 0, 0, 0], ["Br", "4i", 0.1622, 0, 0.7551], ["Br", "4i", 0.3396, 0, 0.2888], ["Br", "8j", 0.0819, 0.2061, 0.2282]]}}, "notes_on_the_results": {"notes": ["The crystal's relaxation moved far from the starting structure.", "Through its 4 Br, Fe shares an edge with 1 Nb, and a corner with 1 Nb. Through its 6 Br, Nb shares edges with 2 Fe, and corners with 2 Fe.", "The strongest bonds, judged by their lengths, form chains, and the shortest contact between those is Br–Br at 3.78 Å.", "The formation energy is relative to Fe's fitted energy, bcc Nb and solid Br₂.", "Occupations of the d shells' natural orbitals, out of 1 for each spin, with U = 2.5 eV on Fe: Fe, majority 1.00 × 3, 0.99 × 2 and minority 0.91, 0.14, 0.12, 0.10, 0.04.", "The electrons with a U may settle in several states, and this is the lowest that a search found in this cell.", "The crystal has moments on Nb, which has no U, and in our tests on such compounds the gap in r²SCAN+U+rVV10 was typically a third of HSE06's."]}, "run_times": {"relaxation_and_ground_state": ["The learned potential PET-OMat, first guess at the structure, which DFT may not use (11 atoms): 8 s on 4 vCPUs (Intel Xeon).", "r²SCAN+U+rVV10 single point, 6 runs: from 11 s (11 atoms, 24 k-points, spin-polarised) to 25 s (22 atoms, 8 k-points, spin-polarised, light settings) on 4 vCPUs (Intel Xeon), summing to 2.0 min.", "r²SCAN+U+rVV10 single point, 28 runs (spin-polarised): from 7 s (11 atoms, 60 k-points, light settings) to 28 s (22 atoms, 32 k-points, light settings) on 16 vCPUs (Intel Xeon), summing to 7.2 min.", "r²SCAN+U+rVV10 search for the lowest filling of the orbitals, 2 runs (spin-polarised, light settings): 36 s (22 atoms, 4 k-points) and 5.3 min (11 atoms, 9 k-points) on 4 vCPUs (Intel Xeon).", "r²SCAN+U+rVV10 relaxation, 7 runs (spin-polarised): from 18 s (11 atoms, 60 k-points, 2 steps) to 56 s (22 atoms, 64 k-points, 2 steps) on 16 vCPUs (Intel Xeon), summing to 3.8 min.", "r²SCAN+U+rVV10 single point with band energies, 2 runs (22 atoms, 64 k-points, spin-polarised): 42 s (bands at 36 k-points) and 52 s (bands at 94 k-points) on 16 vCPUs (Intel Xeon).", "Together these used 3.9 vCPU-hours."]}}